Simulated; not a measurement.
{"property": "binding energies and charge levels of a defect pair", "host": "monoclinic HfO₂", "formula": "HfO2", "space_group": "P2_1/c", "defect": "Lu on a site of Hf next to Ta on a site of Hf", "symbol": "Lu_Hf–Ta_Hf", "method": "The defects' values and the gaps are calculated by DFT, and not measured. The main ones are the hybrid HSE06's, with PBE0's and r²SCAN's beside them where those were obtained. The program is the DFT code, a plane-wave PAW code, at 420 eV, with one mean-value k-point in each supercell. In every functional the cell is held at r²SCAN's lattice, and the host's sites and the distances between them are r²SCAN's. At each charge r²SCAN relaxed many starts in the small cell (sites, bonds made or broken, spins and random moves), and the best of those in the main cell. HSE06 then relaxed the best few at the charges that might be stable, with further starts where a carrier might settle on one atom. PBE0, whose gap is wider, relaxed HSE06's lowest states again. Charged cells have Kumagai and Oba's correction (Phys. Rev. B 89, 195205), by our own code, with the static permittivity. Band edges are the perfect crystal's in the same functional, a hybrid's from a coarse mesh plus r²SCAN's change to a fine one, and they aren't shifted to the measured gap. As a check of the size, r²SCAN's lowest structures were relaxed again in the large cell. There is no spin–orbit coupling, dispersion term or vibrational energy. Each run's spin is collinear and fixed. Open shells with no net spin were tried only on dangling bonds in a covalent crystal, or where some moments had turned over by themselves. Holes on separate anions were mostly tried only with parallel spins, so their net spin is undecided.", "known_error": "Against 60 measured levels of pairs, most of them in Si and none a deep one in an oxide, this method's HSE06 missed by 0.09 eV on average and by at most 0.42, so close levels or spins may be in the wrong order, and 14 of the 60 came out metastable or at or beyond a band's edge. Against 18 measured binding energies HSE06 missed by 0.21 eV on average and by at most 0.74, nearly always binding too strongly. Other functionals' values weren't checked against measurements. Levels in wide-gap oxides and nitrides are probably less sure, since they move with the share of exact exchange. The large cell moved about 95% of r²SCAN's levels and bindings by 0.09 eV or less, though it tends to move a layered host's further. Searching 61 defects again, with three times the random moves, found a lower state in HSE06 for 5 of them, by 0.2 to 0.5 eV, and at 7 of 183 stable charges.", "definitions": "The two parts are nearest neighbours of their kinds of site, and an interstitial lies beside its partner or on an atom beside it. A binding energy is the separate parts' energy less the pair's, so it's positive where they attract. At a fixed charge the parts share it in the cheapest way that their counted states allow, which may leave a hole (h⁺) or an electron (e⁻) to the crystal. At a given Fermi level each has its own stable charge, and electrons come and go at that level. A neutral defect is the lowest of its neutral state and its charged ones with their carriers given to the crystal, at the band's edge or self-trapped. Each charge has the lowest sites, shape and spin that were found for it, so a level may join states on unlike sites. Levels are thermodynamic. Stable charges, structures and unlabelled values are HSE06's. A level at or just beyond an edge is of a localised state, and may lie inside the real gap, above all where HSE06's is too narrow. Another functional's values are for the same charges, from its own valence band, and may lie outside its own gap. They're left out where no such state was obtained in it, or its lowest isn't counted. A state isn't counted if a carrier has over 30% of its weight spread on the far half of the atoms, so shallow, hydrogen-like levels are missing, and such a donor or acceptor shows as charged across the gap. Nor is one in which the host breaks down at an extreme charge, by joining its anions with more holes than the parts bring or by further atoms leaving their sites, though most that have a milder charge's shape do count, as do most pairs with v_O at +2. Such states weren't searched in full. A state's energy is its cell's less the perfect cell's, with its electrons exchanged at the valence band's top and no reservoir for its atoms. Its nearest atoms are in Å from its middle. An atom's moment is the spin in its share of the cell, which can be a neighbour's dangling bond's. A small v is a vacancy.", "notes_with_values_in_HSE06_unless_they_name_another_method": ["Some of these results are doubtful; see the notes after them."], "band_gap_eV": {"HSE06": 5.69, "PBE0": 6.45, "r2SCAN": 4.59}, "binding_energies": {"at_fixed_charge": [{"reaction": "Lu_Hf(0) + Ta_Hf(+1) → Lu_Hf–Ta_Hf(+1)", "binding_eV": {"HSE06": 0.1, "PBE0": 0.1}}, {"reaction": "Lu_Hf(-1) + Ta_Hf(+1) → Lu_Hf–Ta_Hf(0)", "binding_eV": {"HSE06": 0.3, "PBE0": 0.3, "r2SCAN": 0.29, "r2SCAN_in_the_large_cell": 0.29}}, {"reaction": "Lu_Hf(-1) + Ta_Hf(0) → Lu_Hf–Ta_Hf(-1)", "binding_eV": {"HSE06": 0.07, "PBE0": 0.07, "r2SCAN": 0.08, "r2SCAN_in_the_large_cell": 0.08}}, {"reaction": "Lu_Hf(-1) + Ta_Hf(-1) → Lu_Hf–Ta_Hf(-2)", "binding_eV": {"HSE06": -0.14, "PBE0": -0.15, "r2SCAN": -0.13, "r2SCAN_in_the_large_cell": -0.14}}], "by_fermi_level_in_HSE06": [{"fermi_level": "the host's own trapped hole's", "reaction": "Lu_Hf(+1) + Ta_Hf(+1) + e⁻ → Lu_Hf–Ta_Hf(+1)", "doubt": "Undecided, since in HSE06 it would move by -0.8 eV with the rearranged states that aren't counted.", "binding_eV": {"HSE06": -0.03}}, {"fermi_level": "mid-gap", "reaction": "Lu_Hf(-1) + Ta_Hf(+1) → Lu_Hf–Ta_Hf(0)", "binding_eV": {"HSE06": 0.3}}, {"fermi_level": "the conduction band's bottom", "reaction": "Lu_Hf(-1) + Ta_Hf(-1) → Lu_Hf–Ta_Hf(-2)", "binding_eV": {"HSE06": -0.14}}], "between_neutral_defects_in_HSE06": {"binding_eV": {"HSE06": 4.37}, "with_their_carriers_in_the_crystal": []}, "further_apart_in_r2SCAN": {"charge": 0, "about": "Some pairings beyond nearest neighbours, on the nearest pair's kinds of site, each relaxed once at its spin, with no search. A negative energy means that it's bound more strongly.", "pairings": [{"sites_apart_Å": 4.54, "energy_above_the_nearest_pair_eV": {"r2SCAN": 0.14}}]}}, "stable_charges_in_HSE06": [1, 0, -1, -2], "charge_transition_levels": [{"transition": "(+1/0)", "above_valence_band_eV": {"HSE06": 0.29, "PBE0": 0.67}, "below_conduction_band_in_HSE06_eV": 5.4}, {"transition": "(0/-1)", "above_valence_band_eV": {"HSE06": 4.78, "PBE0": 5.17, "r2SCAN": 4.07, "r2SCAN_in_the_large_cell": 4.07}, "below_conduction_band_in_HSE06_eV": 0.91}, {"transition": "(-1/-2)", "above_valence_band_eV": {"HSE06": 5.39, "PBE0": 5.8, "r2SCAN": 4.55, "r2SCAN_in_the_large_cell": 4.56}, "below_conduction_band_in_HSE06_eV": 0.3}], "parts_alone": {"Lu_Hf": {"stable_charges_in_HSE06": [1, 0, -1], "charge_transition_levels": [{"transition": "(+1/0)", "above_valence_band_eV": {"HSE06": 0.24, "PBE0": 0.62}, "below_conduction_band_in_HSE06_eV": 5.45}, {"transition": "(0/-1)", "above_valence_band_eV": {"HSE06": 0.49, "PBE0": 0.87}, "below_conduction_band_in_HSE06_eV": 5.2}]}, "Ta_Hf": {"stable_charges_in_HSE06": [1, 0, -1], "charge_transition_levels": [{"transition": "(+1/0)", "above_valence_band_eV": {"HSE06": 4.55, "PBE0": 4.95, "r2SCAN": 3.86, "r2SCAN_in_the_large_cell": 3.86}, "below_conduction_band_in_HSE06_eV": 1.13}, {"transition": "(0/-1)", "above_valence_band_eV": {"HSE06": 5.18, "PBE0": 5.58, "r2SCAN": 4.34, "r2SCAN_in_the_large_cell": 4.34}, "below_conduction_band_in_HSE06_eV": 0.51}]}}, "states": [{"method": "HSE06", "charge": 1, "stable_for_fermi_levels_eV": [0.0, 0.29], "net_spin_μB": 1, "structure": "One Lu lies on a 7-fold site of Hf, with 7 O at 2.14 to 2.33 Å. One Ta lies on a 7-fold site of Hf, with 7 O at 1.91 to 2.20 Å. Those two atoms are 3.96 Å apart. Its largest moments, in μB, are 0.80 on O.", "energy_eV": {"HSE06": 6780.28}, "of_which_Kumagai_Oba_correction_eV": 0.0, "nearest_atoms": ["Lu -1.44 -1.34 0.20", "Ta 1.44 1.34 -0.20", "O -0.16 0.32 -0.43", "O 0.32 2.79 0.47", "O 0.75 1.95 -2.04", "O 2.97 2.41 -1.13", "O 2.06 -0.11 1.16", "O 0.39 -2.39 0.58", "O -2.15 -2.82 -1.24", "O 2.55 2.32 1.40", "O 2.50 -0.18 -1.38", "O -2.57 -2.85 1.47", "O -3.01 -0.11 1.30", "O -2.57 -0.20 -1.43", "O -0.60 -0.57 2.23"], "next_state_found": {"method": "HSE06", "higher_by_eV": {"HSE06": 0.1}, "net_spin_μB": 1, "structure": "One Lu lies on a 7-fold site of Hf, with 7 O at 2.20 to 2.27 Å. One Ta lies on a 7-fold site of Hf, with 7 O at 1.92 to 2.21 Å. Those two atoms are 3.97 Å apart. Its largest moments, in μB, are 0.78 on O."}}, {"method": "HSE06", "charge": 0, "stable_for_fermi_levels_eV": [0.29, 4.78], "net_spin_μB": 0, "structure": "One Lu lies on a 7-fold site of Hf, with 7 O at 2.13 to 2.31 Å. One Ta lies on a 7-fold site of Hf, with 7 O at 1.90 to 2.21 Å. Those two atoms are 3.94 Å apart.", "energy_eV": {"HSE06": 6780.566}, "of_which_Kumagai_Oba_correction_eV": 0, "nearest_atoms": ["Lu -1.44 -1.32 0.23", "Ta 1.44 1.32 -0.23", "O -0.15 0.31 -0.49", "O 0.33 2.77 0.46", "O 2.08 -0.10 1.13", "O 0.76 1.94 -2.07", "O 2.97 2.39 -1.15", "O 0.37 -2.40 0.53", "O 2.56 2.32 1.39", "O 2.50 -0.21 -1.41", "O -2.14 -2.83 -1.25", "O -0.67 -0.62 2.19", "O -3.07 -0.13 1.26", "O -2.58 -2.89 1.45", "O -2.56 -0.21 -1.46"], "next_state_found": {"method": "HSE06", "higher_by_eV": {"HSE06": 0.07}, "net_spin_μB": 0, "structure": "One Lu lies on a 7-fold site of Hf, with 7 O at 2.13 to 2.37 Å. One Ta lies on a 7-fold site of Hf, with 7 O at 1.95 to 2.22 Å. Those two atoms are 3.55 Å apart."}}, {"method": "HSE06", "charge": -1, "stable_for_fermi_levels_eV": [4.78, 5.39], "net_spin_μB": 1, "structure": "One Lu lies on a 7-fold site of Hf, with 7 O at 2.14 to 2.34 Å. One Ta lies on a 7-fold site of Hf, with 7 O at 2.01 to 2.23 Å. Those two atoms are 3.30 Å apart. Its largest moments, in μB, are 0.66 on Ta.", "energy_eV": {"HSE06": 6785.343}, "of_which_Kumagai_Oba_correction_eV": 0.176, "nearest_atoms": ["Lu -1.24 0.22 -1.07", "Ta 1.24 -0.22 1.07", "O 0.63 -0.83 -0.74", "O -0.44 0.91 0.91", "O 0.05 -1.67 1.82", "O -0.05 1.83 -1.83", "O 1.84 1.27 2.51", "O 2.88 -1.32 0.11", "O 2.33 -1.22 2.71", "O -1.94 -1.29 -2.55", "O 2.30 1.35 -0.11", "O -2.86 1.39 -0.05", "O -2.38 -1.37 0.15", "O -2.42 1.32 -2.77"], "next_state_found": {"method": "HSE06", "higher_by_eV": {"HSE06": 0.05}, "net_spin_μB": 1, "structure": "One Lu lies on a 7-fold site of Hf, with 7 O at 2.13 to 2.35 Å. One Ta lies on a 7-fold site of Hf, with 7 O at 2.02 to 2.23 Å. Those two atoms are 3.55 Å apart. Its largest moments, in μB, are 0.67 on Ta."}}, {"method": "HSE06", "charge": -2, "stable_for_fermi_levels_eV": [5.39, 5.69], "net_spin_μB": 2, "structure": "One Lu lies on a 7-fold site of Hf, with 7 O at 2.14 to 2.36 Å. One Ta lies on a 7-fold site of Hf, with 7 O at 2.07 to 2.25 Å. Those two atoms are 3.32 Å apart. Its largest moments, in μB, are 1.22 on Ta.", "energy_eV": {"HSE06": 6790.734}, "of_which_Kumagai_Oba_correction_eV": 0.524, "nearest_atoms": ["Lu -1.25 0.21 -1.07", "Ta 1.25 -0.21 1.07", "O 0.56 -0.88 -0.76", "O -0.48 0.92 0.90", "O -0.01 -1.74 1.81", "O -0.08 1.82 -1.85", "O 1.82 1.33 2.55", "O -1.98 -1.29 -2.56", "O 2.90 -1.33 0.05", "O 2.28 1.39 -0.12", "O 2.37 -1.25 2.72", "O -2.91 1.39 -0.06", "O -2.43 -1.37 0.13", "O -2.45 1.32 -2.78"], "next_state_found": {"method": "HSE06", "higher_by_eV": {"HSE06": 0.06}, "net_spin_μB": 2, "structure": "One Lu lies on a 7-fold site of Hf, with 7 O at 2.14 to 2.33 Å. One Ta lies on a 7-fold site of Hf, with 7 O at 2.04 to 2.27 Å. Those two atoms are 3.98 Å apart. Its largest moments, in μB, are 1.22 on Ta."}}, {"method": "HSE06", "charge": -3, "stable_for_fermi_levels_eV": null, "net_spin_μB": 1, "structure": "One Lu lies on a 7-fold site of Hf, with 7 O at 2.14 to 2.39 Å. One Ta lies on a 7-fold site of Hf, with 7 O at 2.11 to 2.24 Å. Those two atoms are 3.38 Å apart. Its largest moments, in μB, are 0.86 on Ta.", "energy_eV": {"HSE06": 6796.789}, "of_which_Kumagai_Oba_correction_eV": 0.999}, {"method": "HSE06", "charge": -4, "stable_for_fermi_levels_eV": null, "net_spin_μB": 0, "structure": "One Lu lies on a 7-fold site of Hf, with 7 O at 2.14 to 2.34 Å. One Ta lies 0.32 Å from a 7-fold site of Hf, with 7 O at 2.02 to 2.59 Å and 1 Hf at 2.72 Å. Those two atoms are 4.02 Å apart.", "energy_eV": {"HSE06": 6802.937}, "of_which_Kumagai_Oba_correction_eV": 1.696}], "search": {"charges_tried": [-4, -3, -2, -1, 0, 1, 2, 3], "r2SCAN_relaxations_in_the_small_cell": 376, "r2SCAN_relaxations_in_the_main_cell": 33, "HSE06_relaxations": 26}, "host_crystal": {"lattice": "relaxed in r²SCAN", "primitive_cell_Å": ["5.1140 0.0000 -0.0063", "0.0000 5.1815 0.0000", "-0.8642 0.0000 5.2243"], "atoms_Å": ["Hf 0.8923 0.2168 1.5230", "Hf 3.3574 4.9648 3.6950", "Hf 3.7896 2.8075 1.0828", "Hf 0.4602 2.3740 4.1351", "O -0.1845 3.8465 2.7241", "O 4.4343 1.3350 2.4938", "O 4.0022 1.2557 5.1060", "O 0.2476 3.9258 0.1120", "O 1.6318 0.8613 3.4243", "O 2.6180 4.3202 1.7937", "O 2.1859 3.4521 4.4058", "O 2.0639 1.7294 0.8121"], "static_permittivity_in_r2SCAN_xx_yy_zz": [19.8, 18.3, 15.0], "supercells": {"small": {"atoms": 96, "nearest_image_Å": 10.6}, "main": {"atoms": 144, "nearest_image_Å": 12.4, "matrix": [[-1, 2, -1], [1, 2, 1], [2, -1, -1]], "k_point": [0.23, -0.23, -0.208]}, "large": {"atoms": 288, "nearest_image_Å": 15.9}}}, "notes_on_the_results": {"notes_with_values_in_HSE06_unless_they_name_another_method": ["Lu_Hf(+2) has a state in which atoms of the host have joined or left their sites to take the further holes, which isn't counted. It would lie under the less positive charges for a Fermi level below 0.54 eV.", "In HSE06 the host traps a hole by itself, 0.10 eV from the band's edge, so a further one that a defect holds no more than 0.05 eV deeper isn't counted."]}, "run_times": ["search of many r²SCAN relaxations, four at a time, in the small cell, 11 runs (96 atoms): 1,574 to 4,049 s each on 16 vCPUs (AMD EPYC).", "r²SCAN relaxation, in the main cell, 35 runs: 67 to 446 s each on 8 vCPUs (AMD EPYC, Intel Xeon).", "HSE06 band edges, in the primitive cell (12 atoms): 17 s on 32 vCPUs (AMD EPYC).", "r²SCAN band edges, in the primitive cell, 2 runs (12 atoms): 8 to 42 s each on 32 vCPUs (AMD EPYC).", "HSE06 relaxation, in the main cell, 27 runs: 7 to 44 s each on one H100.", "r²SCAN relaxation, in the large cell: 94 s on 32 vCPUs (AMD EPYC).", "r²SCAN relaxation, in the large cell, 4 runs: 7 to 13 s each on one H100.", "PBE0 relaxation, in the main cell, 6 runs: 7 to 19 s each on one H100.", "PBE0 band edges, in the primitive cell (12 atoms): 15 s on 32 vCPUs (AMD EPYC)."]}